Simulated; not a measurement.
{"formula": "LiAg2Sn", "space_group": "Fm-3m", "property": "relaxed structure and formation energy", "method": {"name": "r²SCAN", "program": "dft", "known_error": "On alloys and other crystals with few anions or none in our tests, it missed measured formation enthalpies by 0.05 eV per atom and volumes by 1.5% on average. Its competing phases and elements may have used one too. Put on one zero, their energies agreed within 0.13 meV per atom in nine of ten, but about one magnetic run in fifty ended in another state."}, "notes": ["A learned potential took the relaxation's first steps, and DFT finished it. No distortion of lower symmetry was looked for, except any that an order of spins or orbitals brings, so the crystal may be unstable against one.", "The values with spin–orbit coupling rest on a further run, with no atom moved. All the others leave it out.", "The hull is built from a list of measured and predicted phases of these elements, in the same method. Most of those were relaxed by a learned potential and then loosely by DFT, which in a few left the potential's cell as it was.", "In our tests the cohesive energies of 22 transition metals missed by 0.4 eV per atom on average, and a compound carries its elements' errors in proportion.", "The states at the Fermi level are averaged over about 0.1 eV.", "The formation energy is relative to bcc Li, fcc Ag and grey Sn.", "r²SCAN puts grey tin, the reference for Sn, about 0.1 eV per atom too far below white tin, the metal (against the real difference in Mehl et al., arXiv:2010.07168). So a metal's formation energy can be about 0.1 eV too high for each Sn atom, as our fit to measured intermetallics also finds, with a wide scatter. That changes its energy above the hull only where elemental Sn is a competing phase."], "caution": "Some of these results are doubtful; see the notes after them.", "structure": {"cell": {"a": 6.619}, "sites": [["Li", "4a", 0, 0, 0], ["Ag", "8c", 0.25, 0.25, 0.25], ["Sn", "4b", 0.5, 0.5, 0.5]], "relaxed_in": "r²SCAN", "before_relaxation": {"source": "a measured one from the Crystallography Open Database", "space_group": "Fm-3m", "cell": {"a": 6.592}, "sites": [["Li", "4a", 0, 0, 0], ["Ag", "8c", 0.25, 0.25, 0.25], ["Sn", "4b", 0.5, 0.5, 0.5]]}}, "values": {"formation_energy_eV_per_atom": -0.193, "energy_above_hull_meV_per_atom": 10, "cohesive_energy_eV_per_atom": 2.84, "band_gap_eV": 0.0, "states_at_fermi_level_per_eV_per_atom": 0.23, "unenhanced_sommerfeld_coefficient_mJ_per_K2_per_mol_of_atoms": 0.53, "density_g_per_cm3": 7.82, "volume_Å3_per_atom": 18.12, "magnetic_order": "none", "formation_energy_with_spin_orbit_eV_per_atom": -0.192, "band_gap_with_spin_orbit_eV": 0.0, "states_at_fermi_level_with_spin_orbit_per_eV_per_atom": 0.23, "dimensions_of_bonding": 3, "is_polar": false, "nearest_neighbours_Å": {"Ag–Sn": 2.87, "Li–Ag": 2.87}, "neighbours": {"Li": "8 Ag at 2.87 Å and 6 Sn at 3.31 Å", "Ag": "4 Sn at 2.87 Å, 4 Li at 2.87 Å and 6 Ag at 3.31 Å", "Sn": "8 Ag at 2.87 Å and 6 Li at 3.31 Å"}, "lowest_mixture_of_other_formulas": [{"formula": "Li2AgSn2", "space_group": "I4_1/amd", "share_of_atoms": 0.625, "formation_energy_eV_per_atom": -0.325, "structure_is_from": "the Materials Project"}, {"formula": "Ag", "share_of_atoms": 0.375}], "energy_above_that_mixture_meV_per_atom": 10}, "measured": ["Measured at an unlisted temperature: a = 6.592 Å (Wu et al., Journal of Materials Chemistry, 2003; COD 7204711). The relaxed volume is 1.2% larger.", "Measured: volume 17.90 Å³/atom (293 K, diffraction)."], "notes_on_the_results": {"notes": ["Learned potentials relaxed some other structures of this formula and put them higher, and DFT didn't calculate them, so one may still be lower. The nearest is in space group P6_3/mmc, and is estimated to lie about 25 meV per atom higher.", "The relaxed crystal is itself among the listed phases, one from the Materials Project, and the Materials Project or the COD lists a sample in its space group.", "No lower state came from starting with parallel spins."]}, "run_times": {"relaxation_and_ground_state": ["The learned potential PET-MAD, first guess at the structure, which DFT may not use (4 atoms): 9 s on 4 vCPUs (Intel Xeon).", "r²SCAN single point, 4 runs (4 atoms): from 3 s to 6 s (both of those: 432 k-points, spin-polarised, light settings) on 4 vCPUs, summing to 18 s.", "r²SCAN relaxation, 2 runs (4 atoms, 4 steps): 5 s (8×8×8 k-mesh) and 10 s (14×14×14 k-mesh) on 4 vCPUs.", "r²SCAN single point with band energies (4 atoms, 9×9×9 k-mesh, bands at 108 k-points): 9 s on 4 vCPUs (Intel Xeon Platinum 8488C).", "r²SCAN single point with density of states (4 atoms, 12×12×12 k-mesh): 4 s on 4 vCPUs (AMD EPYC 9R45).", "r²SCAN+SOC single point with density of states (4 atoms, 12×12×12 k-mesh): 16 s on 4 vCPUs (AMD EPYC 9R45).", "Together these used 4.7 vCPU-minutes."]}}